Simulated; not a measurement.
{"formula": "W3MnB4", "space_group": "Pmm2", "property": "magnetic ground state among collinear orders", "method": {"name": "r²SCAN", "program": "dft", "known_error": "On metals of V to Ni other than oxides and halides in our tests, it told rightly whether a magnet has a net moment or is an antiferromagnet in 82 of 96, made strong magnets' net moments 14% too large on average, and gave moments to 13 of 22 that have no magnetic order. Its competing phases and elements may have used one too. Put on one zero, their energies agreed within 0.13 meV per atom in nine of ten, but about one magnetic run in fifty ended in another state."}, "notes": ["The moments are spins alone, and a site's is that within a sphere whose radius is about 0.4 of its atom's shortest bond.", "A label such as W1 counts that element's sites, in the structure's order.", "The values with spin–orbit coupling rest on a further run, with no atom moved and the spins started along c. All the others leave it out.", "Moments that are too large can reverse the polarisation's sign, as they do in iron.", "In our tests r²SCAN made most magnetic metals' net moments too large, a few by over half. A weak moment can be several times too large, and even a large one may not be real."], "caution": "Some of these results are doubtful; see the notes after them.", "structure": {"cell": {"a": 3.068, "b": 3.138, "c": 8.272}, "sites": [["W", "1a", 0, 0, 0], ["W", "1b", 0, 0.5, 0.4893], ["W", "1c", 0.5, 0, 0.7022], ["Mn", "1d", 0.5, 0.5, 0.2102], ["B", "1a", 0, 0, 0.2773], ["B", "1b", 0, 0.5, 0.7913], ["B", "1c", 0.5, 0, 0.4005], ["B", "1d", 0.5, 0.5, 0.9181]], "relaxed_in": "r²SCAN", "starting_structure": "a calculated one from the Materials Project"}, "values": {"magnetic_order": "ferromagnetic", "kind_of_order_is_decided_in_this_method": true, "net_moment_μB_per_formula_unit": 2.68, "magnetisation_T": 0.39, "site_moments_μB": {"W1": 0.04, "W3": 0.03, "Mn": 2.52, "B1": -0.04}, "spin_polarisation_at_fermi_level_percent": -10, "with_spin_orbit": {"sizes_of_spin_moments_μB": {"Mn": 2.51}, "net_spin_moment_μB_per_formula_unit": 2.64}, "without_it_on_the_same_k_points": {"sizes_of_spin_moments_μB": {"Mn": 2.52}, "net_spin_moment_μB_per_formula_unit": 2.67}, "list_of_orders": [{"order": "parallel spins", "energy_meV_per_magnetic_atom": 0}, {"order": "spins opposed in none of the Mn–Mn pairs at 3.07 Å, none at 3.14 Å and all at 8.27 Å", "energy_meV_per_magnetic_atom": 2.3}, {"order": "spins opposed in half of the Mn–Mn pairs at 3.07 Å, none at 3.14 Å and none at 8.27 Å", "energy_meV_per_magnetic_atom": 15.0}, {"order": "spins opposed in all of the Mn–Mn pairs at 3.07 Å, none at 3.14 Å and all at 8.27 Å", "energy_meV_per_magnetic_atom": 28}]}, "ground_state": {"method": "r²SCAN", "program": "dft", "energy_above_hull_meV_per_atom": 5}, "notes_on_the_results": {"notes": ["By their coarse meshes of k-points, the list's energies can be several meV off.", "The polarisation is averaged over about 0.1 eV, and is negative since it favours the minority spin.", "This is the lowest state found from 16 collinear starts. The list's distances and energies, per Mn, are from rougher runs with fewer k-points, on the structure relaxed from parallel spins. With the two compared states relaxed and with the full k-points, the best other state lies 7.4 meV per Mn higher. The list leaves out further states, from +42 up."]}}